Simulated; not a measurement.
{"formula": "ScTiIn", "space_group": "Cmcm", "property": "magnetic ground state among collinear orders", "method": {"name": "r²SCAN", "program": "dft", "known_error": "On metals with no moment on V to Ni or in an f shell in our tests, it told rightly whether a magnet has a net moment or is an antiferromagnet in 4 of 7, gave moments to 7 of 18 that have no magnetic order, and made weak magnets' moments several times too large. Its competing phases and elements may have used any of our builds. Put on one zero, their energies agreed within 0.13 meV per atom in nine of ten, but about one magnetic run in fifty ended in another state."}, "notes": ["The moments are spins alone, and a site's is that within a sphere whose radius is about 0.4 of its atom's shortest bond.", "r²SCAN can give a metal moments that are too large, or that the real one lacks, and can choose the wrong order."], "caution": "Some of these results are doubtful; see the notes after them.", "values": {"magnetic_order": "antiferromagnetic", "kind_of_order_is_decided_in_this_method": true, "net_moment_μB_per_formula_unit": 0.0, "site_moments_μB": {"Sc": [0.05, -0.05], "Ti": [1.13, -1.13], "In": [0.05, -0.05]}, "list_of_orders": [{"order": "the ground state's order (spins opposed in half of the Ti–Ti pairs at 2.96 Å, none at 4.77 Å and all at 7.69 Å)", "energy_meV_per_magnetic_atom": -3.7}, {"order": "spins opposed in half of the Ti–Ti pairs at 2.96 Å, none at 4.77 Å and none at 7.69 Å", "energy_meV_per_magnetic_atom": -2.0}, {"order": "parallel spins", "energy_meV_per_magnetic_atom": 0}, {"order": "spins opposed in none of the Ti–Ti pairs at 2.96 Å, none at 4.77 Å and all at 7.69 Å", "energy_meV_per_magnetic_atom": 0.1}, {"order": "spins opposed in all of the Ti–Ti pairs at 2.96 Å, none at 4.77 Å and all at 7.69 Å (0.2 μB on Ti)", "energy_meV_per_magnetic_atom": 116}]}, "structure": {"cell": {"a": 3.426, "b": 15.218, "c": 4.809}, "sites": [["Sc", "4c", 0, 0.0759, 0.25], ["Ti", "4c", 0, 0.7388, 0.25], ["In", "4c", 0, 0.3924, 0.25]], "relaxed_in": "r²SCAN", "starting_structure": "a calculated one from the Alexandria database"}, "ground_state": {"method": "r²SCAN", "program": "dft", "energy_above_hull_meV_per_atom": 31}, "notes_on_the_results": {"notes": ["By their coarse meshes of k-points, the list's energies can be several meV off.", "Spins are opposed in half of the Ti–Ti pairs at 2.97 Å and in all at 3.43 Å. The spins form (110) layers 1.7 Å apart, two up and two down.", "This is the lowest state found from ten collinear starts. The list's distances and energies, per Ti, are from rougher runs with fewer k-points, on the structure relaxed from parallel spins. With the two compared states relaxed and with the full k-points, this state lies 25 meV per Ti below parallel spins. The list leaves out further states, from +14.9 up.", "By our own fit to the orders' energies, the couplings compete. So a non-collinear order, which this search leaves out, may be lower.", "In its magnetic order, a distortion strains the crystal by up to 0.5% and shifts atoms by up to 0.06 Å, which is averaged out in the structure that is given."]}}